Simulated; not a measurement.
{"formula": "EuH2", "space_group": "Pnma", "property": "lattice thermal conductivity", "of": {"temperature_K": 600}, "method": {"name": "the phonons' Boltzmann equation with three-phonon, four-phonon and isotope scattering but none by spins, and wave-like tunnelling between branches, on forces from r²SCAN", "program": "The DFT code, phono3py 4.13 and FourPhonon 1.3, with our own scripts for the force constants", "known_error": "In our tests near 300 K, some in PBEsol, crystals that were too anharmonic for this method or had imaginary modes came out at 0.3 to 4 times the measured value."}, "notes": ["The forces are those of the ferromagnetic state that was calculated, at 0 K. Heat that the spins carry is left out, and so is their scattering of phonons. That scattering would lower the lattice's part, above all where the spins are disordered. In our test at 300 K, MnF₂, MnO and MnTe, and NiO and Fe₂O₃ with a U, came out at 0.7 to 1.4 times their measured conductivities, but Cr₂O₃ at 3.4 times.", "Wavevectors q are in the reciprocal axes of the conventional cell.", "The remaining notes are on the crystal's structure and ground state.", "r²SCAN can make the volume of a compound of divalent Eu 5% too small.", "r²SCAN puts europium's filled 4f states too high, so the real gap may be much wider than r²SCAN's.", "r²SCAN can choose the wrong magnetic order, or give one to a crystal that really has none."], "caution": "Some of these results are doubtful; see the notes after them.", "values": {"conductivity_W_per_m_K": null}, "structure": {"cell": {"a": 6.109, "b": 3.709, "c": 7.076}, "sites": [["Eu", "4c", 0.2418, 0.25, 0.115], ["H", "4c", 0.3568, 0.25, 0.4309], ["H", "4c", 0.4687, 0.25, 0.82]], "relaxed_in": "r²SCAN", "starting_structure": "a measured one, of the deuterated compound, from the Crystallography Open Database"}, "ground_state": {"method": "r²SCAN", "program": "dft", "energy_above_hull_meV_per_atom": 0, "magnetic_order": "ferromagnetic"}, "notes_on_the_results": {"notes": ["The conductivity isn't settled, since in displacements as large as thermal motion's at 600 K the cubic forces are 31.8% of the harmonic ones, and we trust force constants of the lattice at rest only up to 30%. The fitted force constants give no imaginary phonon.", "Its phonons' widths are on average 11.5% of their frequencies, where we trust this perturbation theory only up to 8%. The solution itself came to 2.81 W/(m K), as a mean over directions. That and the figures below may be far off, and count as no values. In our tests, crystals that were too anharmonic mostly came out at 0.4 to 0.9 times their measured conductivities, but CuI at 4 times. The force constants were fitted to the forces in 118 randomly displaced supercells, with Born charges found by perturbation theory with PBEsol+U, on the crystal as relaxed in that, with a U of 8.8 eV on Eu.", "By direction, the solution came to 2.77 W/(m K) along a, 2.81 along b and 2.86 along c.", "The heat capacity is 2.53 MJ/(m³ K). In displacements as large as classical thermal motion's, the cubic forces are 32% of the harmonic ones. The strongest bonds set that figure, which says little of a loosely held atom. Over all the modes, most of which carry little heat, the phonons' widths are on average 11.5% of their frequencies. Four-phonon collisions make 14% of the scattering of those that carry the heat.", "Half of the heat is carried by phonons below 57 cm⁻¹, and nine tenths below 102, in a spectrum that reaches 1119 and whose widest gap runs from 130 to 595. Half is carried by free paths of over 10 nm, in modes that hold 2.4% of the heat capacity. Half is carried by phonons that are faster than 1.8 km/s, and half by those that live longer than 6.1 ps. These medians follow whichever modes still carry the heat, so more scattering can raise them.", "By frequency, 32% of the heat is carried below 40 cm⁻¹, and from there, in steps of 20 cm⁻¹, the shares are 21, 16, 18 and 9%, with 3% above 120. By branch, counted from the lowest at each wavevector, the first 6 carry 16, 18, 27, 5, 6 and 5%, and the other 30 together 23%.", "These are the 8 modes with the largest shares of the heat on this mesh of 637 wavevectors, each with its number of equivalent wavevectors, its frequency, speed and lifetime, and their joint share: branch 3 at q = (0, 0, 1/7), ×2, 26 cm⁻¹, 3.7 km/s, 44 ps, 3.4%; branch 3 at q = (1/7, 0, 0), ×2, 27 cm⁻¹, 3.4 km/s, 42 ps, 3.3%; branch 3 at q = (0, 1/13, 0), ×2, 25 cm⁻¹, 3.5 km/s, 38 ps, 2.7%; branch 3 at q = (1/7, 0, 1/7), ×4, 37 cm⁻¹, 3.5 km/s, 21 ps, 2.7%; branch 1 at q = (1/7, 1/13, 0), ×4, 22 cm⁻¹, 2.1 km/s, 39 ps, 1.8%; branch 3 at q = (1/7, 1/13, 1/7), ×8, 44 cm⁻¹, 3.3 km/s, 7.6 ps, 1.6%; branch 2 at q = (1/7, 0, 1/7), ×4, 23 cm⁻¹, 2.1 km/s, 31 ps, 1.5%; branch 1 at q = (0, 1/13, 1/7), ×4, 21 cm⁻¹, 2.1 km/s, 31 ps, 1.4%. The modes nearest Γ also stand for the longer waves that the mesh misses, so their shares, and those of the lowest frequencies, depend on the mesh.", "It would be 17% higher without four-phonon scattering, the same with one isotope of each element, and 2% lower by relaxation times, which treat every collision as resisting the flow. Tunnelling between modes gives 10% of it, or 0.28 W/(m K), which is left out of the shares of the heat above. Our own correction for the longest sound waves, which phono3py's mesh samples poorly, gives 10% of the conductivity. In grains of 100 nm, whose walls scatter every phonon, it is 2.31 W/(m K), or 82% as much. That includes 0.29 W/(m K) of tunnelling, which was calculated again with the walls' scattering added to the modes' widths. Of the heat in those grains, tunnelling aside, half is carried below 65 cm⁻¹ and nine tenths below 104, and the lowest three branches carry 54%. With tunnelling, the conductivity within such a grain is 2.22 W/(m K) along a, 2.41 along b and 2.31 along c. Tunnelling isn't calculated again for the mean values without four-phonon scattering and with one isotope of each element, but is held at 0.28 W/(m K).", "By the fitted force constants, the lowest optical mode at Γ is 64 cm⁻¹, moving the atoms mostly along b, with 100% of its kinetic energy on Eu; and the lowest mode of the waves that double the cell, at q = (0, 0, 1/2), is 46 cm⁻¹, moving the atoms mostly along b, with 99% of its kinetic energy on Eu. A mode can be low because its atoms are heavy, so these shares needn't show which atom is held most loosely.", "At 600 K its phonons are strongly damped. Heat then also shifts their frequencies, which is left out, and can change the value by a third or more. Hydrogen's zero-point motion is large, and its effect on the force constants is left out. In our test, r²SCAN gave LiH 1.5 times its measured conductivity, and NaH 3 times a pressed pellet's.", "A separate calculation of its harmonic spectrum, by frozen waves, found no imaginary mode at its own wavevectors.", "The remaining notes are on the crystal's structure and ground state.", "Its volume ends 6% smaller than in the measured structure from which it began, which is beyond the usual error.", "Learned potentials relaxed some other structures of this formula and put them higher, and DFT didn't calculate them, so one may still be lower."]}, "run_times": {"this_property": ["Drawing of randomly displaced supercells: 2 s on 4 vCPUs (AMD EPYC).", "r²SCAN single point, 122 runs (spin-polarised): from 23 s (36 atoms, 36 k-points) to 2.3 min (60 atoms, 4×4×4 k-mesh) on 16 vCPUs (AMD EPYC), summing to 1.7 h.", "PBEsol+U single point, 2 runs (12 atoms, spin-polarised): 9 s (60 k-points) and 20 s (240 k-points) on 4 vCPUs (AMD EPYC).", "PBEsol+U relaxation (12 atoms, 60 k-points, spin-polarised, 5 steps): 20 s on 4 vCPUs (AMD EPYC).", "PBEsol+U single point with band energies (12 atoms, 240 k-points, bands at 87 k-points, spin-polarised): 10 s on 16 vCPUs (AMD EPYC).", "PBEsol+U single point with band energies, 3 runs (12 atoms, 240 k-points, spin-polarised): from 14 s (bands at 7 k-points) to 19 s (bands at 17 k-points) on 4 vCPUs (AMD EPYC), summing to 48 s.", "PBEsol+U DFPT permittivity and Born charges with their ground state (12 atoms, 90 k-points, further k-points of its own for the field's response, spin-polarised): 24 s on 16 vCPUs (AMD EPYC).", "phono3py and FourPhonon, phonon Boltzmann transport with three-phonon scattering and randomly sampled four-phonon processes, after a fit of force constants to given forces (12 atoms, 637 three-phonon q-points): 3.2 min on 16 vCPUs (AMD EPYC).", "Together these used 29 vCPU-hours."]}}